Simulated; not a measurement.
{"material": "amorphous Si₅₉C₃₀H₁₁ at 2.535 g/cm³", "family": "covalent amorphous films", "design": {"base": "Si", "second": "H", "second_percent": 11, "third": "C", "third_percent": 30, "fourth": null, "fourth_percent": 0, "packing": 105}, "nominal_atomic_percent": {"C": 30.0, "H": 11.0, "Si": 59.0}, "method": "One cell of this glass, which learned potentials quenched from the melt and DFT then relaxed. One cell's values scatter about the glass's. Springs hindered gas molecules from forming while it was hot, and where there is Si they also hinder any O from bonding to C or H. The density is an input. So fast a quench leaves far more dangling bonds than a real film has, and the composition may really crystallise or unmix. VASP then calculated the cells in r²SCAN+rVV10 at one k-point, without spin. A cell counts as relaxed if no force is over 0.15 eV/Å. A learned potential proposes how the ions follow a strain or a field, and directions in which it slides are pinned. That can leave one cell's modulus a fifth too high. The moduli are Voigt's averages, an upper bound. Neighbours are counted within 0.4 Å of the sum of their covalent radii but not across four-membered rings, and their means are over the atoms other than hydrogen. The mean bond length averages each kind of bond's median, and leaves out bonds to hydrogen. The formation energy is from the elements' crystals and molecules, whose runs had their own cutoff and k-meshes, with no correction. The electrons' responses are plain r²SCAN's. The spectrum is of independent electrons on a finer mesh, with the empty bands raised by HSE06's shift. The index is at 633 nm, from ε∞ in a finite field, with that spectrum's dispersion. A defect's absorption can pull a cell's index below √ε∞.", "check_against_measurements": {"summary": "Against measurements on deposited films, at their measured densities, this method's mean error, and its root-mean-square error in a change, were: Young's modulus 15% high and 31% (9 cases, and 4 with no value); index 31% high and 76% (10 cases, and 7 with no value); dielectric constant κ 4% low and 23% (13 cases, and 1 with no value). Over amorphous materials of all sorts, they were 1% high and 2% for 50 bond lengths, and 1% high and 13% for 53 coordination numbers. The index did no better than predicting no change. No formation energy or thermal conductivity was compared.", "properties": {"Young's modulus": {"bar": "missed, with an error in a change of 31%, against a bar of 22% and 143% for predicting no change", "least_change_taken_as_resolved": "37%"}, "dielectric constant κ": {"bar": "missed, with an error in a change of 23%, against a bar of 15% and 40% for predicting no change", "least_change_taken_as_resolved": "27%"}, "mean bond length": {"bar": "missed, with an error in a change of 2.7% among films, against a bar of 2% and 22% for predicting no change", "least_change_taken_as_resolved": "4%"}, "mean coordination number": {"bar": "missed, with an error in a change of 13% (15% among films), against a bar of 10% and 69% for predicting no change", "least_change_taken_as_resolved": "17%"}}, "failed": {"refractive index": "an error in a change of 76%, against a bar of 3.5% and 18% for predicting no change"}}, "atoms_in_the_cell": {"C": 33, "H": 12, "Si": 65}, "density_g_per_cm3": 2.535, "youngs_modulus_gpa": 178.523, "mean_coordination": 4.0, "mean_bond_length_angstrom": 2.042, "formation_energy_ev_per_atom": 0.184, "pressure_gpa": 0.225, "static_dielectric_constant": 13.417, "refractive_index": 3.253, "bulk_modulus_gpa": 106.032, "shear_modulus_gpa": 73.202, "electronic_dielectric_constant": 10.386, "hse06_gap_between_levels_at_gamma_ev": 0.749, "failures": [], "structure_from_the_learned_potential": {"cubic_cell_side_angstrom": 11.353, "positions_angstrom": {"C": [[11.02, 1.223, 2.834], [4.382, 7.632, 8.891], [0.243, 9.606, 10.549], [3.359, 4.161, 6.602], [2.038, 0.664, 0.866], [3.342, 5.854, 3.833], [10.697, 11.205, 5.691], [1.785, 10.771, 3.719], [5.984, 8.9, 10.793], [5.397, 3.815, 4.481], [0.274, 6.995, 0.666], [8.565, 10.496, 9.672], [2.335, 8.992, 1.307], [9.437, 2.188, 7.254], [1.005, 5.084, 5.352], [2.599, 1.824, 8.465], [2.713, 2.474, 3.449], [0.838, 7.691, 3.657], [7.682, 7.292, 9.314], [10.479, 0.913, 11.25], [8.862, 8.075, 0.331], [1.196, 1.884, 5.892], [5.746, 10.247, 8.154], [5.234, 9.605, 6.787], [2.879, 10.226, 9.738], [8.233, 9.094, 6.777], [2.278, 10.511, 6.693], [5.362, 6.422, 6.053], [4.355, 1.35, 5.986], [11.17, 8.398, 6.499], [10.782, 9.714, 1.991], [0.211, 0.448, 8.527], [2.59, 7.303, 6.426]], "H": [[9.335, 5.013, 1.337], [9.606, 4.548, 8.607], [4.251, 0.319, 3.183], [8.753, 0.097, 1.717], [6.925, 10.445, 4.681], [9.558, 4.533, 5.473], [4.552, 3.456, 9.616], [7.818, 5.451, 11.293], [5.634, 5.997, 10.742], [9.39, 2.979, 6.496], [5.094, 6.25, 1.771], [8.806, 3.117, 0.502]], "Si": [[6.727, 9.313, 5.62], [5.984, 9.426, 1.201], [2.043, 5.339, 6.925], [5.843, 2.074, 6.94], [1.219, 0.0, 5.394], [6.396, 1.677, 2.858], [5.986, 0.409, 0.962], [1.977, 6.654, 4.733], [9.964, 3.111, 8.807], [4.474, 2.145, 4.258], [7.475, 5.953, 3.01], [3.572, 3.341, 1.936], [10.997, 1.216, 6.918], [10.663, 7.728, 4.704], [9.889, 0.459, 4.137], [3.988, 2.077, 9.657], [4.019, 10.799, 6.013], [5.901, 3.969, 2.685], [1.102, 9.318, 2.743], [0.793, 1.806, 11.351], [9.138, 2.15, 10.783], [4.297, 5.007, 5.305], [0.94, 5.806, 8.932], [2.484, 5.387, 2.171], [7.842, 8.904, 10.356], [7.442, 0.618, 10.398], [7.996, 1.72, 4.544], [0.271, 6.328, 2.416], [1.551, 8.765, 7.004], [8.743, 6.446, 10.688], [2.787, 6.997, 9.768], [10.514, 10.984, 9.875], [4.536, 6.947, 2.968], [7.891, 8.152, 1.971], [1.251, 3.301, 4.591], [0.862, 2.178, 9.119], [9.912, 9.606, 6.117], [0.683, 3.892, 1.009], [8.353, 7.338, 7.608], [7.111, 5.835, 6.273], [7.953, 1.05, 6.802], [2.9, 2.401, 6.735], [2.144, 7.227, 0.649], [1.936, 10.313, 0.032], [10.675, 8.579, 0.489], [11.038, 5.564, 10.938], [10.6, 5.571, 5.668], [6.902, 3.615, 5.553], [7.702, 10.418, 8.003], [4.672, 9.441, 9.503], [10.948, 3.102, 2.948], [9.44, 9.442, 3.316], [10.239, 0.137, 1.545], [10.636, 6.909, 7.557], [1.61, 0.972, 2.707], [2.086, 11.34, 8.387], [3.986, 8.975, 2.173], [3.757, 1.456, 0.52], [5.892, 7.201, 9.921], [3.63, 10.464, 3.812], [4.372, 7.687, 7.012], [5.73, 0.779, 8.823], [1.515, 8.863, 9.336], [9.633, 5.063, 2.811], [6.223, 7.29, 4.562]]}}, "structure_relaxed_by_dft": {"cubic_cell_side_angstrom": 11.353, "positions_angstrom": {"C": [[11.015, 1.234, 2.831], [4.361, 7.641, 8.896], [0.25, 9.595, 10.539], [3.361, 4.164, 6.615], [2.027, 0.666, 0.866], [3.366, 5.852, 3.85], [10.7, 11.206, 5.675], [1.797, 10.785, 3.712], [5.963, 8.887, 10.801], [5.424, 3.79, 4.498], [0.27, 6.99, 0.677], [8.549, 10.49, 9.678], [2.347, 8.986, 1.303], [9.441, 2.199, 7.23], [1.007, 5.098, 5.352], [2.583, 1.822, 8.463], [2.715, 2.477, 3.448], [0.847, 7.723, 3.694], [7.648, 7.271, 9.328], [10.456, 0.881, 11.235], [8.861, 8.074, 0.329], [1.195, 1.889, 5.884], [5.743, 10.248, 8.145], [5.238, 9.603, 6.778], [2.881, 10.236, 9.728], [8.222, 9.092, 6.778], [2.288, 10.509, 6.677], [5.377, 6.391, 6.069], [4.356, 1.354, 5.991], [11.164, 8.431, 6.565], [10.792, 9.721, 1.969], [0.199, 0.418, 8.506], [2.598, 7.304, 6.439]], "H": [[9.369, 5.067, 1.275], [9.655, 4.54, 8.629], [4.252, 0.316, 3.102], [8.733, 0.086, 1.735], [6.901, 10.406, 4.637], [9.56, 4.598, 5.418], [4.548, 3.443, 9.639], [7.777, 5.463, 11.347], [5.597, 5.956, 10.735], [9.424, 3.002, 6.476], [5.15, 6.275, 1.795], [8.796, 3.109, 0.503]], "Si": [[6.723, 9.292, 5.612], [5.965, 9.425, 1.213], [2.048, 5.35, 6.938], [5.826, 2.094, 6.996], [1.229, 0.01, 5.387], [6.373, 1.691, 2.84], [5.967, 0.406, 0.953], [2.004, 6.668, 4.736], [9.994, 3.096, 8.798], [4.472, 2.134, 4.264], [7.497, 5.955, 2.996], [3.599, 3.381, 1.953], [11.001, 1.222, 6.899], [10.658, 7.796, 4.734], [9.89, 0.443, 4.119], [3.971, 2.061, 9.666], [4.028, 10.809, 6.015], [5.927, 3.992, 2.687], [1.107, 9.326, 2.737], [0.761, 1.786, 11.333], [9.144, 2.147, 10.776], [4.308, 4.985, 5.301], [0.935, 5.79, 8.941], [2.451, 5.352, 2.165], [7.825, 8.894, 10.356], [7.43, 0.615, 10.393], [7.992, 1.664, 4.504], [0.311, 6.331, 2.452], [1.568, 8.773, 7.008], [8.716, 6.43, 10.702], [2.783, 6.986, 9.769], [10.5, 10.957, 9.86], [4.542, 6.934, 2.991], [7.904, 8.177, 1.969], [1.256, 3.311, 4.581], [0.848, 2.145, 9.117], [9.924, 9.662, 6.238], [0.681, 3.868, 0.884], [8.341, 7.344, 7.637], [7.102, 5.783, 6.347], [7.936, 1.081, 6.772], [2.897, 2.402, 6.735], [2.151, 7.204, 0.643], [1.943, 10.318, 0.028], [10.681, 8.572, 0.481], [11.023, 5.548, 10.946], [10.611, 5.622, 5.667], [6.924, 3.567, 5.576], [7.684, 10.439, 8.0], [4.662, 9.452, 9.496], [10.986, 3.13, 2.886], [9.458, 9.445, 3.306], [10.223, 0.139, 1.53], [10.625, 6.922, 7.594], [1.607, 0.981, 2.706], [2.072, 11.334, 8.372], [3.976, 8.955, 2.205], [3.732, 1.489, 0.524], [5.861, 7.182, 9.937], [3.642, 10.491, 3.801], [4.378, 7.688, 7.013], [5.69, 0.78, 8.833], [1.527, 8.857, 9.347], [9.656, 5.064, 2.759], [6.254, 7.255, 4.574]]}}, "run_times": ["melt and quenches on learned NEPs in LAMMPS, and an anneal on PET-MAD-S 1.6, 6 runs (107 to 110 atoms): 2,957 to 3,975 s each on 4 vCPUs (Intel Xeon).", "r²SCAN+rVV10 relaxation in VASP, 6 runs (107 to 110 atoms): 504 to 1,067 s each on 16 vCPUs (AMD EPYC, Intel Xeon).", "r²SCAN response to a field in VASP, 4 runs (107 to 110 atoms): 986 to 2,064 s each on 16 vCPUs (AMD EPYC, Intel Xeon).", "r²SCAN+rVV10 force constants in VASP, 4 runs (107 to 110 atoms): 543 to 792 s each on 16 vCPUs (AMD EPYC).", "r²SCAN+rVV10 elastic constants in VASP, 6 runs (107 to 110 atoms): 811 to 1,276 s each on 16 vCPUs (AMD EPYC, Intel Xeon).", "HSE06 levels in VASP, 4 runs (107 to 110 atoms): 85 to 126 s each on 16 vCPUs (AMD EPYC, Intel Xeon).", "r²SCAN optical spectrum in VASP, 4 runs (107 to 110 atoms): 450 to 503 s each on 16 vCPUs (AMD EPYC)."]}